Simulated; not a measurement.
{"step": "SiH* → H* + Si*", "face": "NiSi(111)", "about": "Part of a network of reactions for the thermal atomic layer deposition of NiSi on itself. The slab was cut from the crystal at rev-vdW-DF2's lattice (a = 5.156, b = 3.364, c = 5.600 Å), and is 8.2 Å thick, with its lowest 57% of atoms held and Ni and Si outermost. In rev-vdW-DF2 it had the lowest surface energy, by only 1 to 3%, of 39 endings of 9 low-index faces that aren't polar, each in its smallest cell, at chemical potentials midway between those of the film's equilibria with its two neighbouring solids. In rev-vdW-DF2's tests of this slab with Cl, CO and an adatom, a finer k-mesh than the energies' moved an energy of adsorption by up to 0.01 eV (0.8%), a wider cell (where the site was the same) by 0.009 eV (0.7%), and more held layers by 0.03 eV (2.3%), where the percentages are of those energies' mean size.", "method": "Plane-wave PAW DFT in our DFT code. rev-vdW-DF2 made the structures and vibrations, from starts that learned potentials proposed, and r²SCAN+rVV10, optB88-vdW and RPBE are single points on those structures. optB88-vdW is close kin to rev-vdW-DF2, so their agreement shows little, and RPBE has no dispersion, so it binds large fragments too weakly. A star marks what is adsorbed. Each fragment is alone in its cell on a clean face, where a film that grows is crowded and rough. Energies are electronic, with no zero-point energy unless they say so. The slab is Ni42Si48, with its lowest 51 atoms held, in a cell of 1.16 nm² by 22.5 Å, with a dipole correction. Its k-mesh is 2×2 shifted for structures and 3×3 shifted for energies, which are extrapolated from a Gaussian smearing of 0.2 eV. Each energy had a search for lower electronic states. rev-vdW-DF2's also tested for a magnet, and the other methods have spin only where it found one. Wavenumbers are with the slab held still, so by the reduced mass the stretch of a bond to one of its atoms is too low, by up to about half where that atom is much the lighter. Reactants and products are each at their lowest found, and apart, from runs that aren't among those timed here. Atoms count as bonded within 1.22 times the sum of their covalent radii plus 0.1 Å, and hollows of different stacking aren't told apart.", "search": "The learned potential PET-MAD began 18 scans and 40 guesses with the bonds half made, and refined the lowest, which it also tried at 24 other places. Another learned potential climbed from 32 copies of the lowest tops. DFT tried 3 of the lowest paths, and a lower one may exist. Moves between sites and conformers are taken to be faster than the step. One calculator jumped between all these structures, which is the likely cause of any warning on its trajectory's energy.", "known_errors": ["Against 15 barriers of small molecules on Ru, Rh, Ir and NiAl, derived from measurements (three are those of functionals that match molecular beams, one of them RPBE), the mean absolute error was 0.41 eV (46% of the mean size) in rev-vdW-DF2, 0.50 (55%) in r²SCAN+rVV10, 0.35 (39%) in optB88-vdW and 0.16 (18%) in RPBE. On average rev-vdW-DF2 put the 7 from the gas 0.56 eV (77%) too low, the 5 splittings on the surface 0.29 eV (31%) too low and the 3 recombinations 0.28 eV (22%) too high. In rev-vdW-DF2, 29 differences between them of over 0.2 eV (0.87 on average) were 58% off, and 86% had the right sign. So rev-vdW-DF2 missed our pass mark (0.2 eV and 25%, with differences under 50% off and 85% right in sign). RPBE met it. Trends between faces are barely tested. No measured case had a halogen, a precursor or a large ligand, or was on Mo or a silicide.", "A random 162 steps were searched again on PET-MAD alone, about three times as hard and from another seed. In rev-vdW-DF2 its top was over 0.1 eV lower (about 14% of a typical barrier) in 24, and that much higher in 11. Only 10 of the lower ones were converged saddles that lead to the products, and those were at most 0.5 eV lower.", "As a test of the program alone, VASP made r²SCAN+rVV10 single points on the same structures for 1099 steps of smaller fragments without spin. Its barriers differed from our DFT code's by a mean 0.004 eV (0.6% of their mean size), and by at most 0.03."], "outcome": "The top is a saddle that was converged on DFT's forces, with a negative curvature along its mode. DFT relaxations from its two sides gave the structures before and after it. Those could stop at 0.05 eV/Å, so either may be a shelf and no true minimum.", "top_above_the_reactants_eV": {"rev-vdW-DF2": 0.56, "r²SCAN+rVV10": 0.56, "optB88-vdW": 0.62, "RPBE": 0.6, "range": "0.06 eV, 10% of their mean size (0.06 eV without RPBE)"}, "reaction_energy_eV": {"rev-vdW-DF2": -0.28, "r²SCAN+rVV10": -0.32, "optB88-vdW": -0.27, "RPBE": -0.26, "range": "0.06 eV, 21% of their mean size (0.05 eV without RPBE)", "signs": "agree"}, "rates": {"about": "By transition-state theory, at kT/h over the highest in free energy of the top and the two sides, with no tunnelling, diffusion or count of equivalent paths. Where two fragments meet, a constant is per site, and is to be multiplied by both coverages. The adsorbate's atoms vibrate harmonically on a rigid slab, with imaginary modes and those under 50 cm⁻¹ raised to that, which understates the entropy of what is loosely bound.", "°C": [200, 300, 400], "forward": {"rev-vdW-DF2_zero_point_change_to_the_top_eV": -0.06, "rev-vdW-DF2_prefactor_over_the_top_at_300_°C_per_s": "9.2e+12", "log10_rate_constant_per_s": {"rev-vdW-DF2": [7.5, 8.5, 9.2], "r²SCAN+rVV10": [7.5, 8.5, 9.2], "optB88-vdW": [6.9, 8.0, 8.8], "RPBE": [7.1, 8.2, 8.9], "range": [0.6, 0.5, 0.4], "range_without_RPBE": [0.6, 0.5, 0.4]}}, "backward": {"rev-vdW-DF2_zero_point_change_to_the_top_eV": -0.05, "rev-vdW-DF2_prefactor_over_the_top_at_300_°C_per_s": "8.5e+12", "log10_rate_constant_per_s": {"rev-vdW-DF2": [4.5, 6.0, 7.1], "r²SCAN+rVV10": [4.0, 5.6, 6.7], "optB88-vdW": [3.9, 5.6, 6.7], "RPBE": [4.2, 5.8, 6.9], "range": [0.6, 0.4, 0.4], "range_without_RPBE": [0.6, 0.4, 0.4]}}}, "in_rev-vdW-DF2": {"apart": {"SiH*": "Si to 2 Ni and 3 Si", "H*": "H to 1 Si", "Si*": "Si to 2 Ni and 3 Si"}, "along_the_path": {"before": {"eV_against_the_top_on_the_structures_mesh": -0.58, "parting_Si1–H2_Å": 1.5, "bonded": "Si to 2 Ni and 3 Si"}, "top": {"eV_against_the_top_on_the_structures_mesh": 0.0, "parting_Si1–H2_Å": 2.02, "bonded": "Si to 3 Ni and 3 Si; H to 1 Si"}, "after": {"eV_against_the_top_on_the_structures_mesh": -0.14, "parting_Si1–H2_Å": 2.75, "bonded": "Si to 2 Ni and 3 Si; H to 1 Si"}}, "at_the_top": {"bonds_to_the_slab_Å": {"Si1–Si(s)": [2.32, 2.36, 2.56], "Si1–Ni(s)": [2.42, 2.48, 2.73], "H2–Si(s)": [1.58]}, "bader_charge_e": -0.47, "bader_charges_e": {"Si1": 0.1, "H2": -0.57}, "work_function_eV": {"clean": 4.92, "with_it": 4.83}, "d_band_centre_of_the_bonded_atoms_when_clean_eV": -2.14, "largest_move_of_a_slab_atom_Å": 0.39, "wavenumbers_cm-1": "418i 166 276 338 594 1655", "structure_Å": "Si1 0.00 0.00 0.40; H2 1.65 -0.58 1.42; Ni(s) 0.91 -1.65 -1.57; Ni(s) 1.38 0.93 -1.35; Si(s) -0.69 1.95 -0.73; Si(s) -1.04 -2.00 -0.17; Ni(s) -2.38 0.17 -0.25; Si(s) 2.41 -0.79 0.05"}}, "run_times": ["a search for a fragment's poses with the learned potential PET-MAD (92 atoms): 118 s on 16 vCPUs (AMD EPYC).", "a search for a step's saddles with the learned potential PET-MAD (92 atoms): 343 s on 16 vCPUs (AMD EPYC).", "rev-vdW-DF2 search for a saddle and its ends in our DFT code, with the learned potential PET-MAD choosing the steps, 2 runs (92 atoms): 292 to 382 s each on 16 vCPUs (AMD EPYC).", "rev-vdW-DF2 relaxation of a slab in our DFT code (90 atoms): 40 s on 16 vCPUs (AMD EPYC).", "rev-vdW-DF2 single point on a slab in our DFT code, with a search for lower electronic states, 3 runs (90 to 92 atoms): 17 to 251 s each on 16 vCPUs (AMD EPYC).", "r²SCAN+rVV10 single point on a slab in our DFT code, with a search for lower electronic states, 2 runs (90 to 92 atoms): 106 to 153 s each on 16 vCPUs (AMD EPYC).", "optB88-vdW single point on a slab in our DFT code, with a search for lower electronic states, 2 runs (90 to 92 atoms): 37 to 43 s each on 16 vCPUs (AMD EPYC).", "RPBE single point on a slab in our DFT code, with a search for lower electronic states, 2 runs (90 to 92 atoms): 27 to 43 s each on 16 vCPUs (AMD EPYC, Intel Xeon).", "searches for saddles and their ends with a learned potential, and not DFT (92 atoms): 16 s on one shared H100.", "rev-vdW-DF2 force constants of an adsorbate by finite differences in our DFT code (92 atoms): 158 s on 16 vCPUs (AMD EPYC)."]}